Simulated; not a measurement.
{"formula": "Nb6NiRh", "space_group": "Pm-3", "property": "electric field gradients and quadrupole couplings", "method": {"name": "r²SCAN", "program": "dft", "known_error": "In our tests on 74 crystals, 83 quadrupole couplings of various elements lay typically 10% from the measured ones, and within 25% four times in five, though small ones can be far off."}, "notes": ["The gradients are for atoms at rest. Vzz is the tensor's principal value of largest size. A coupling is the size of eQVzz/h, for the isotope's tabulated quadrupole moment Q (Stone, IAEA, INDC(NDS)-0833, 2021)."], "values": {"sites": {"Nb": {"Vzz_1e21_V_per_m2": 11.4, "asymmetry": 0.32, "Vzz_axis": "along ⟨100⟩ (towards a neighbouring Nb)", "isotope": "93Nb", "quadrupole_coupling_size_MHz": 87.9, "highest_NQR_line_MHz": 14.5}, "Ni": {"Vzz_1e21_V_per_m2": 0.0}, "Rh": {"Vzz_1e21_V_per_m2": 0.0}}}, "structure": {"cell": {"a": 5.11}, "sites": [["Nb", "6f", 0.2493, 0, 0.5], ["Ni", "1a", 0, 0, 0], ["Rh", "1b", 0.5, 0.5, 0.5]], "relaxed_in": "r²SCAN", "starting_structure": "a calculated one, made by putting other elements into a structure from the Materials Project or the Crystallography Open Database and relaxing it with the learned potential PET-OMat"}, "ground_state": {"method": "r²SCAN", "program": "dft", "energy_above_hull_meV_per_atom": 33, "magnetic_order": "none"}, "notes_on_the_results": {"notes": ["By Löwdin's projections, Nb's d orbitals hold 4.34 electrons, and dxy + dx²−y² − (dxz + dyz)/2 − dz² is −0.36, with z along the axis of Vzz. These counts move charge from anions to cations, so they compare only between sites with like neighbours, and to about 0.03 electron. A positive imbalance makes Vzz more positive, but uneven p orbitals, which aren't counted, often outweigh it."]}, "run_times": {"this_property": ["r²SCAN single point with electric field gradients (8 atoms, 3,456 k-points): 14 s on 16 vCPUs (AMD EPYC).", "r²SCAN single point with electric field gradients (8 atoms, 1,458 k-points): 20 s on 4 vCPUs (AMD EPYC).", "r²SCAN single point (8 atoms, 686 k-points): 16 s on 4 vCPUs (AMD EPYC).", "Together these used 6.1 vCPU-minutes."]}}